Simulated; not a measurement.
{"title": "PH₃(g) + H* → PH₂* + H₂(g), at a surface Si atom on H-covered Si(001)-2×1, with one P atom just under the site", "sort": "exchange with a surface group", "process": "epitaxy on Si from the vapour, or its doping, pretreatment or contamination", "equation": "PH₃(g) + H* → PH₂* + H₂(g)", "surface": "H-covered Si(001)-2×1, with one P atom just under the site: rows of dimers, eight to a cell. Each dangling bond bears H. The site is a surface Si atom. In the equation, * marks a group on the surface.", "molecules": ["phosphine"], "series": [{"series": "exchange with a surface group, as a guest atom changes (reaction: PH₃(g) + H* → PH₂* + H₂(g); crystal: Si; face: (001)-2×1; cover of the other sites: H; at a surface Si atom)", "what_changes": "a guest atom", "here": "with one P atom just under the site"}, {"series": "exchange with a surface group, as the reaction changes (crystal: Si; face: (001)-2×1; cover of the other sites: H; a guest atom: with one P atom just under the site; at a surface Si atom)", "what_changes": "the reaction", "here": "PH₃(g) + H* → PH₂* + H₂(g)"}], "method": {"slab": "The slab has 7 atomic layers, and was built at the bulk's r²SCAN+rVV10 lattice constants. Its lowest two layers are held, as is the underside's ending of H. The top's reconstruction and cover were chosen, and weren't tested against others. For this record DFT relaxed all but the 64 held atoms of the slab's 160 (Si₁₁₁PH₄₈), in a periodic cell of 15.37 by 15.37 Å at 90° (2.36 nm²) that is 27.5 Å high.", "dft": "Plane-wave PAW DFT in our DFT code, with a cutoff of 510 eV (around which the plane waves fade out), the single k-point (0.25, 0.25), Gaussian smearing of 0.02 eV and a dipole correction. Each gas is one molecule in a box, at the same cutoff. Structures were converged on r²SCAN+rVV10's own forces, to 0.03 eV/Å unless a doubt says otherwise, by our optimiser, in which a learned potential only chooses the next point. Each energy is then a single point with a search for lower electronic states, magnetic ones included. The values in HSE06-D3(BJ), rev-vdW-DF2 and RPBE are such single points on r²SCAN+rVV10's structures, and not those methods' own minima or saddles. RPBE has no dispersion term, so can put a state that dispersion binds, as it does a large adsorbed molecule, far too high.", "search": "Paths were searched with the potential PET-MAD (PET-MAD-S 1.6, learned from r²SCAN without spin), with D3(BJ) added. From 1 choice of reacting atoms it relaxed 112 poses with the bonds half made, tried to climb from 17 of them to saddles, and drove the bonds from 10 other starts, and found 24 paths, repeats included. 6 of the lowest paths were then tried in DFT. The record gives one that runs downhill from the gas if there is one, and otherwise the lowest, preferring those without side reactions. Each saddle has a negative curvature in DFT, and was followed down on both sides. A lower path, or another reaction altogether, may exist. Any barrier between the gas and the path's start wasn't searched for in DFT.", "zero_point_terms": "They are harmonic, from the vibrations of 10 atoms at and around the reacting bonds, with all the others held. Each is for r²SCAN+rVV10's own states, and needn't suit a method whose value is between others.", "warnings": "The optimiser's points go through the program's interface for dynamics, which can warn of a trajectory's energy whenever the search jumps to an unrelated structure. A real change of electronic state at a given structure shows against its single point, and is then listed as a doubt."}, "known_errors": ["This sort of step hasn't been checked against measurements. Where 17 of our saddles' energies from the gas were set against experiments, mostly for small molecules on silicon and metals, r²SCAN+rVV10 was off by 0.38 eV on average (70% of their mean size), and too low in 16. On the same structures the error was 0.30 eV (55%) in rev-vdW-DF2, 0.28 eV (51%) in RPBE.", "In 94 random steps of this kind, a second search with two to four times the tries found a path more than 0.1 eV lower, or one with no barrier, in 6, where barriers averaged 1.0 eV. Six slower ones hadn't ended, and neither search can find a mechanism that wasn't among its routes.", "On our structures, mostly of non-metals, VASP's single points repeated 133 of r²SCAN+rVV10's barriers to 0.008 eV on average (1% of their mean size), and 159 reaction energies to 0.012 eV (1%). A finer k-mesh moved such values by under 0.01 eV on average (under 1%), and by 0.17 eV at most.", "Energies are electronic ones, extrapolated to no smearing, with no zero-point, thermal or entropy terms and no spin–orbit coupling. They hold for this slab and coverage, and the slab's size wasn't varied for this case."], "reacting_bonds": {"site_and_mechanism": "the two bonds swap partners", "bonds_to_form": ["P161–Si11", "H162–H159"], "bonds_to_break": ["P161–H162", "Si11–H159"]}, "outcome": "One saddle was found on the path.", "values": [{"quantity": "barrier", "definition": "The energy of the saddle less that of the adsorbed complex. The path itself starts 0.03 eV above the latter, and no barrier between those two was calculated.", "eV": {"r²SCAN+rVV10": 1.97, "HSE06-D3(BJ)": 2.13, "rev-vdW-DF2": 1.86, "RPBE": 1.78}, "agreement": "The slab's 3 methods with dispersion span 0.27 eV, or 14% of r²SCAN+rVV10's value.", "zero_point_term_to_add_eV": {"r²SCAN+rVV10": -0.16}}, {"quantity": "saddle's energy from the gas", "definition": "The energy of the saddle less that of the reactants apart. It's negative where the saddle lies below the gas's level.", "eV": {"r²SCAN+rVV10": 1.75, "HSE06-D3(BJ)": 1.8, "rev-vdW-DF2": 1.64, "RPBE": 1.99}, "agreement": "The slab's 3 methods with dispersion agree on the sign, and span 0.16 eV, or 9% of r²SCAN+rVV10's value. RPBE, without dispersion, has the same sign as r²SCAN+rVV10.", "zero_point_term_to_add_eV": {"r²SCAN+rVV10": -0.11}}, {"quantity": "reverse barrier", "definition": "The energy of the saddle less that of the path's end.", "eV": {"r²SCAN+rVV10": 2.06, "HSE06-D3(BJ)": 2.22, "rev-vdW-DF2": 1.99, "RPBE": 2.02}, "agreement": "The slab's 3 methods with dispersion span 0.23 eV, or 11% of r²SCAN+rVV10's value.", "zero_point_term_to_add_eV": {"r²SCAN+rVV10": -0.05}}, {"quantity": "largest rise", "definition": "Each method's own largest rise from one state to a later one, between the reactants and the products, among the states that it calculated. In r²SCAN+rVV10 it's from the adsorbed complex to the saddle.", "eV": {"r²SCAN+rVV10": 1.97, "HSE06-D3(BJ)": 2.13, "rev-vdW-DF2": 1.86, "RPBE": 1.99}, "agreement": "The slab's 3 methods with dispersion span 0.27 eV, or 14% of r²SCAN+rVV10's value.", "zero_point_term_to_add_eV": {"r²SCAN+rVV10": -0.16}}, {"quantity": "adsorption energy", "definition": "The energy of the adsorbed complex less that of the reactants apart. It's negative where the gas binds, before it reacts. Only places near the reacting sites were searched.", "eV": {"r²SCAN+rVV10": -0.22, "HSE06-D3(BJ)": -0.33, "rev-vdW-DF2": -0.22, "RPBE": 0.2}, "agreement": "The slab's 3 methods with dispersion agree on the sign, and span 0.11 eV, or 50% of r²SCAN+rVV10's value. RPBE, without dispersion, has the opposite sign to r²SCAN+rVV10.", "zero_point_term_to_add_eV": {"r²SCAN+rVV10": 0.05}}, {"quantity": "reaction energy", "definition": "The energy of the products apart less that of the reactants apart. It's negative where the step releases energy. The surface after was relaxed from this path's end, and may not be in its lowest form.", "eV": {"r²SCAN+rVV10": -0.29, "HSE06-D3(BJ)": -0.37, "rev-vdW-DF2": -0.32, "RPBE": -0.03}, "agreement": "The slab's 3 methods with dispersion agree on the sign, and span 0.08 eV, or 28% of r²SCAN+rVV10's value.", "zero_point_term_to_add_eV": {"r²SCAN+rVV10": -0.1}}, {"quantity": "reaction energy before anything leaves", "definition": "The energy of the path's end less that of the reactants apart.", "eV": {"r²SCAN+rVV10": -0.31, "HSE06-D3(BJ)": -0.42, "rev-vdW-DF2": -0.36, "RPBE": -0.04}, "agreement": "The slab's 3 methods with dispersion agree on the sign, and span 0.11 eV, or 35% of r²SCAN+rVV10's value. RPBE, without dispersion, has the same sign as r²SCAN+rVV10.", "zero_point_term_to_add_eV": {"r²SCAN+rVV10": -0.06}}, {"quantity": "desorption energy of what leaves", "definition": "The energy of the products apart less that of the path's end. It includes the surface's relaxation afterwards, and no barrier to it was searched for.", "eV": {"r²SCAN+rVV10": 0.02, "HSE06-D3(BJ)": 0.05, "rev-vdW-DF2": 0.04, "RPBE": 0.0}, "agreement": "The slab's 3 methods with dispersion agree on the sign, and span 0.03 eV.", "zero_point_term_to_add_eV": {"r²SCAN+rVV10": -0.04}}], "rate_constants": {"about": "log₁₀ of rates in s⁻¹ over one saddle at one site, by harmonic transition-state theory. Each takes its method's energies, and r²SCAN+rVV10's quantum vibrations of the atoms that the zero-point terms cover, with those under 50 cm⁻¹ raised to that. The spread is that of the methods with dispersion. It isn't the whole error, since tunnelling, other paths, anharmonic motion and the other atoms' entropy are left out. None is given where a barrier is too low for the theory, or from a molecule that the method binds by under 3kT. They haven't been checked against measurements, and aren't rates of growth or etching.", "tables": [{"of": "From the gas over the saddle. It's for a free site and an ideal gas at 1 Torr, and holds while adsorbed molecules mostly desorb again. None is given where they would mostly fill the site.", "rates": [{"celsius": 400, "log10_per_second": {"r²SCAN+rVV10": -9.3, "HSE06-D3(BJ)": -9.6, "rev-vdW-DF2": -8.4, "RPBE": -11.0}, "spread_in_decades": 1.2}, {"celsius": 600, "log10_per_second": {"r²SCAN+rVV10": -6.2, "HSE06-D3(BJ)": -6.5, "rev-vdW-DF2": -5.6, "RPBE": -7.6}, "spread_in_decades": 0.9}, {"celsius": 800, "log10_per_second": {"r²SCAN+rVV10": -4.3, "HSE06-D3(BJ)": -4.5, "rev-vdW-DF2": -3.7, "RPBE": -5.4}, "spread_in_decades": 0.8}, {"celsius": 1000, "log10_per_second": {"r²SCAN+rVV10": -2.9, "HSE06-D3(BJ)": -3.1, "rev-vdW-DF2": -2.4, "RPBE": -3.8}, "spread_in_decades": 0.7}]}, {"of": "From the adsorbed complex over the saddle. The molecule can desorb instead, so this doesn't rank gases by how readily they react.", "rates": [{"celsius": 400, "log10_per_second": {"r²SCAN+rVV10": null, "HSE06-D3(BJ)": -2.2, "rev-vdW-DF2": null, "RPBE": null}}, {"celsius": 600, "log10_per_second": {"r²SCAN+rVV10": null, "HSE06-D3(BJ)": 1.2, "rev-vdW-DF2": null, "RPBE": null}}, {"celsius": 800, "log10_per_second": {"r²SCAN+rVV10": null, "HSE06-D3(BJ)": 3.4, "rev-vdW-DF2": null, "RPBE": null}}]}]}, "notes": ["HSE06-D3(BJ)'s values are less sure, since the program warned of the surface before the step, the path's end, the adsorbed complex and the surface after the step (gap may close)."], "states": {"about": "All of these are r²SCAN+rVV10's, unless a key names another method. An atom's number is its place in the cell, and a bonded neighbour is any atom within about 1.3 times the sum of the covalent radii, which at a saddle can be a mere contact. Energies count from the surface before the step, with any arriving gas far away. An imaginary wavenumber is from DFT's curvature along a direction that the optimiser's model gave, so its size is a lower limit. Stiff vibrations are the harmonic ones above 1300 cm⁻¹, of the atoms around the reacting bonds alone. Bader's charges are left out where their basins were doubtful, and on a slab with covalent bonds between like atoms, where their signs can mislead. Löwdin's are on another scale, and are too positive by the electrons that their orbitals miss, as their mean shows. Atoms' moments are Hirshfeld's. A slab's gap and edges are those of the whole thin slab at its k-points, surface states and underside included, so they aren't the material's own. Those points omit Γ, so they can overstate even the slab's gap, and serve only to compare states. Where a molecule has no bound empty level, its LUMO is a state of its box. The dipole is the whole cell's, and is positive where its positive end is on top.", "in_order": [{"state": "the surface before the step", "is": "a minimum", "lengths_Å": {"Si11–H159": 1.49}, "stiff_vibrations_per_cm": [2154, 2163], "bonded_neighbours_Å": {"Si11": "H159 1.49, P23 2.32, Si27 2.33, Si12 2.39", "H159": "Si11 1.49"}, "loewdin_charges_e": {"Si11": 0.22, "H159": -0.05, "mean of all atoms": 0.04}, "moments_muB": {"cell": 1.0}, "gap_eV": {"r²SCAN+rVV10": 0.14, "HSE06-D3(BJ)": 0.3}, "band_edges_from_the_vacuum_eV": {"r²SCAN+rVV10": {"highest_filled": -3.57, "lowest_empty": -3.43}, "HSE06-D3(BJ)": {"highest_filled": -3.53, "lowest_empty": -3.23}}, "dipole_e_Å": 0.26}, {"state": "the arriving gas", "is": "a molecule of PH₃", "lengths_Å": {"P161–H162": 1.42}, "stiff_vibrations_per_cm": [2395, 2403, 2405], "bonded_neighbours_Å": {"P161": "H162 1.42, H163 1.42, H164 1.42", "H162": "P161 1.42"}, "loewdin_charges_e": {"P161": 0.06, "H162": 0.04, "mean of all atoms": 0.05}, "homo_lumo_gap_eV": {"r²SCAN+rVV10": 6.77, "HSE06-D3(BJ)": 6.92}}, {"state": "the adsorbed complex", "is": "a minimum off the path, the lowest that was found with the gas whole, which may lie at another site", "energy_eV": -0.22, "lengths_Å": {"P161–H162": 1.42, "P161–H152": 2.85, "P161–H149": 2.87}, "stiff_vibrations_per_cm": [2157, 2163, 2390, 2398, 2409], "bonded_neighbours_Å": {"H149": "Si5 1.49", "H152": "Si8 1.49", "P161": "H164 1.42, H162 1.42, H163 1.42", "H162": "P161 1.42"}, "loewdin_charges_e": {"H149": -0.06, "H152": -0.06, "P161": 0.06, "H162": 0.04, "mean of all atoms": 0.04}, "moments_muB": {"cell": 1.0}, "gap_eV": {"r²SCAN+rVV10": 0.14, "HSE06-D3(BJ)": 0.3}, "dipole_e_Å": 0.35}, {"state": "the path's start", "is": "a minimum", "energy_eV": -0.18, "lengths_Å": {"P161–Si11": 3.66, "H162–H159": 3.08, "P161–H162": 1.42, "Si11–H159": 1.49}}, {"state": "the saddle", "is": "a saddle", "energy_eV": 1.75, "lengths_Å": {"P161–Si11": 2.43, "H162–H159": 1.14, "P161–H162": 1.63, "Si11–H159": 1.77}, "angles_deg": {"H162–P161–Si11": 70, "H159–Si11–P161": 63, "P161–H162–H159": 110, "Si11–H159–H162": 111}, "imaginary_wavenumber_per_cm": 1365, "stiff_vibrations_per_cm": [1476, 2146, 2284, 2427], "bonded_neighbours_Å": {"Si11": "H159 1.77, Si27 2.38, Si12 2.43, P161 2.43, P23 2.52", "H159": "Si11 1.77", "P161": "H163 1.41, H164 1.43, H162 1.63, Si11 2.43", "H162": "P161 1.63"}, "loewdin_charges_e": {"Si11": 0.12, "H159": -0.1, "P161": 0.1, "H162": 0.07, "mean of all atoms": 0.04}, "moments_muB": {"cell": 1.0, "Si11": 0.18, "P161": 0.18}, "gap_eV": {"r²SCAN+rVV10": 0.33, "HSE06-D3(BJ)": 0.53}, "dipole_e_Å": 0.3}, {"state": "the path's end", "is": "a minimum", "energy_eV": -0.31, "lengths_Å": {"P161–Si11": 2.27, "H162–H159": 0.74, "P161–H162": 3.47, "Si11–H159": 5.88}, "stiff_vibrations_per_cm": [2150, 2373, 2383, 4410], "bonded_neighbours_Å": {"Si11": "P161 2.27, P23 2.32, Si27 2.33, Si12 2.39", "H159": "H162 0.74", "P161": "H163 1.42, H164 1.42, Si11 2.27", "H162": "H159 0.74"}, "loewdin_charges_e": {"Si11": 0.21, "H159": 0.04, "P161": -0.02, "H162": 0.03, "mean of all atoms": 0.04}, "moments_muB": {"cell": 1.0}, "gap_eV": {"r²SCAN+rVV10": 0.14, "HSE06-D3(BJ)": 0.3}, "dipole_e_Å": 0.3}, {"state": "the surface after the step", "is": "a minimum", "lengths_Å": {"P161–Si11": 2.27}, "stiff_vibrations_per_cm": [2151, 2374, 2383], "bonded_neighbours_Å": {"Si11": "P161 2.27, P23 2.32, Si27 2.34, Si12 2.40", "P161": "H163 1.42, H164 1.42, Si11 2.27"}, "loewdin_charges_e": {"Si11": 0.21, "P161": -0.02, "mean of all atoms": 0.04}, "moments_muB": {"cell": 1.0}, "gap_eV": {"r²SCAN+rVV10": 0.14, "HSE06-D3(BJ)": 0.3}, "band_edges_from_the_vacuum_eV": {"r²SCAN+rVV10": {"highest_filled": -3.54, "lowest_empty": -3.4}, "HSE06-D3(BJ)": {"highest_filled": -3.51, "lowest_empty": -3.2}}, "dipole_e_Å": 0.3}, {"state": "the leaving gas", "is": "a molecule of H₂", "lengths_Å": {"H162–H159": 0.74}, "stiff_vibrations_per_cm": [4428], "bonded_neighbours_Å": {"H159": "H162 0.74", "H162": "H159 0.74"}, "loewdin_charges_e": {"H159": 0.04, "H162": 0.04, "mean of all atoms": 0.04}, "homo_lumo_gap_eV": {"r²SCAN+rVV10": 10.91, "HSE06-D3(BJ)": 11.49}}]}, "structures": {"about": "Positions in Å of the reacting groups and the atoms that hold them, with the vacuum along +z. The slab is periodic in its plane, so two bonded atoms may be printed a cell apart. The minima and saddles are r²SCAN+rVV10's.", "the path's start": "Si11 8.40 7.65 14.86; Si12 10.79 7.67 14.94; P23 7.85 5.77 13.62; Si27 7.78 9.62 13.75; H159 7.73 7.38 16.17; P161 9.10 9.49 17.95; H162 7.74 9.57 18.35; H163 9.43 8.52 18.94; H164 9.50 10.59 18.74", "the saddle": "Si11 8.37 7.72 15.22; Si12 10.79 7.70 15.02; P23 7.81 5.82 13.68; Si27 7.80 9.57 13.82; H159 6.87 7.41 16.11; P161 8.12 8.83 17.37; H162 6.69 8.18 16.92; H163 8.42 7.72 18.19; H164 8.77 9.83 18.17", "the path's end": "Si11 8.39 7.67 14.85; Si12 10.78 7.68 14.93; P23 7.84 5.77 13.63; Si27 7.79 9.62 13.72; H159 5.94 3.86 18.61; P161 7.23 7.38 16.78; H162 5.94 4.55 18.34; H163 8.21 6.58 17.42; H164 7.69 8.59 17.34"}, "run_times": ["relaxations with the learned potential PET-MAD and D3(BJ) (160 atoms): 26 s on 8 vCPUs (AMD EPYC).", "search for the step's paths with the learned potential PET-MAD and D3(BJ) (164 atoms): 2,799 s on 16 vCPUs (AMD EPYC).", "r²SCAN+rVV10 relaxation in our DFT code, with the learned potential PET-MAD choosing the steps, 5 runs (160 to 164 atoms): 218 to 897 s each on 16 vCPUs (AMD EPYC, Intel Xeon).", "r²SCAN+rVV10 single point in our DFT code, with a search for lower electronic states, 8 runs (160 to 164 atoms): 201 to 371 s each on 16 vCPUs (AMD EPYC, Intel Xeon).", "r²SCAN+rVV10 relaxation of a molecule in our DFT code, with the learned potential PET-MAD choosing the steps, 3 runs (2 to 4 atoms): 12 to 27 s each on 8 vCPUs (AMD EPYC).", "r²SCAN+rVV10 single point of a molecule in our DFT code, with a search for lower electronic states, 2 runs (2 to 4 atoms): 16 to 28 s each on 8 vCPUs (AMD EPYC).", "r²SCAN+rVV10 search for saddles and their ends in our DFT code, with the learned potential PET-MAD choosing the steps (164 atoms): 6,380 s on 16 vCPUs (AMD EPYC).", "rev-vdW-DF2 single point of a molecule in our DFT code, with a search for lower electronic states, 2 runs (2 to 4 atoms): 9 to 12 s each on 8 vCPUs (AMD EPYC).", "RPBE single point of a molecule in our DFT code, with a search for lower electronic states, 2 runs (2 to 4 atoms): 6 to 11 s each on 8 vCPUs (AMD EPYC).", "HSE06-D3(BJ) single point of a molecule in our DFT code, with a search for lower electronic states, 2 runs (2 to 4 atoms): 10 to 16 s each on 8 vCPUs (AMD EPYC).", "rev-vdW-DF2 single point in our DFT code, with a search for lower electronic states (160 atoms): 152 s on 16 vCPUs (AMD EPYC).", "RPBE single point in our DFT code, with a search for lower electronic states (160 atoms): 157 s on 16 vCPUs (AMD EPYC).", "HSE06-D3(BJ) single point in our DFT code, with a search for lower electronic states (160 atoms): 24 s on one H100.", "rev-vdW-DF2 single points on 4 structures in our DFT code, with a search for lower electronic states (164 atoms): 943 s on 16 vCPUs (AMD EPYC).", "RPBE single points on 4 structures in our DFT code, with a search for lower electronic states (164 atoms): 705 s on 16 vCPUs (AMD EPYC).", "HSE06-D3(BJ) single points on 4 structures in our DFT code, with a search for lower electronic states (164 atoms): 79 s on one H200.", "r²SCAN+rVV10 force constants by finite differences in our DFT code, 5 runs (160 to 164 atoms): 1,569 to 2,226 s each on 16 vCPUs (AMD EPYC, Intel Xeon).", "r²SCAN+rVV10 force constants by finite differences in our DFT code, 2 runs (2 to 4 atoms): 35 to 36 s each on 8 vCPUs (AMD EPYC)."]}